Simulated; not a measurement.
{"series": "On oxides, a metal atom takes as many CH₃COO as its valence", "what_changes": "the surface", "about": "These values are gathered from the members' own records, and the series may have further members that aren't given here. A pair of members is compared in the methods that have both. The methods disagree on it if two put it in opposite orders, each by more than any stated margin, and it's otherwise too close to tell if one is within that margin. Signs are counted likewise. A percentage is null where the mean size is within the margin. Agreement between methods doesn't show that they're right.", "quantities": [{"quantity": "the energy to take up the last ligand from its acid, in eV", "methods_and_checks": ["A model of a step in thermal atomic layer etching. Materials and reagents are varied systematically, so this pair needn't be a known or workable etch. Each value is the energy of its equation's right side less the left, so a large positive one is a very unfavourable step. What isn't in square brackets is a gas. Each gas is the one written molecule, though some would condense or form dimers, as those of Al and Ga do strongly. Plane-wave PAW DFT, with no zero-point terms. Learned potentials proposed the structures, r²SCAN+rVV10 converged them, and any other method is a single point on those. RPBE has no dispersion term, so can put a state that dispersion binds, as it does a large adsorbed molecule, far too high. This sort missed our check against whether acetylacetone etches oxide powders continuously, a little or not at all, which tests only an order. Over 9 cases, the energy of an atom's whole removal from one flat face in r²SCAN+rVV10 put 7 of 20 like pairs (35%) in the measured order, where the mark was 75% and chance gives 50%. So these energies alone don't tell which oxides an acid etches. No other acid was tested. Split afterwards, 4 of 6 pairs of one valence were right, but only 3 of the other 14. The likely reason is that these energies lack the entropy of the gas that is used up, and so favour a metal that takes more ligands. With two or more ligands on the atom, one search alone can miss a far lower form. "], "members": [{"member": "amorphous SiO₂ with 1.4 free OH per nm²", "note": "[Si with 3 CH₃COO, 3 H] + CH₃COOH → [Si with 4 CH₃COO, 4 H]. With 3 CH₃COO, 1 of the surface's own O has changed site. That state's energy includes this, on which the methods can differ much. With 3 CH₃COO, the Si atom has moved 2.7 Å from its site, and is already partly removed. With 4 CH₃COO, the Si atom has moved 6.2 Å from its site, and is already partly removed. By a learned potential, the surface with 3 CH₃COO on its Si atom and 3 H on its O atoms is metastable by about 1.1 eV. The reacting Si is in a strained three-membered ring, so it's probably more reactive than most of a silica surface. The whole face can rebuild to a lower form. Its own record lists a doubt.", "r²SCAN+rVV10": -0.45, "HSE06-D3(BJ)": -0.41, "rev-vdW-DF2": -0.45, "RPBE": 0.37, "ωB97M-V": -0.42}, {"member": "bare CoO(100)", "note": "[Co with 1 CH₃COO, 1 H] + CH₃COOH → [Co with 2 CH₃COO, 2 H]. With 2 CH₃COO, a form with a ligand on a neighbouring atom may lie lower. HSE06-D3(BJ) and rev-vdW-DF2 are less sure here. Its own record lists a doubt.", "r²SCAN+rVV10": -1.49, "HSE06-D3(BJ)": -0.99, "rev-vdW-DF2": -1.76, "RPBE": -0.62}, {"member": "bare Cr₂O₃(01-12)", "note": "[Cr with 2 CH₃COO, 2 H] + CH₃COOH → [Cr with 3 CH₃COO, 3 H]. With 2 CH₃COO, 1 of the surface's own O has changed site. That state's energy includes this, on which the methods can differ much. With 3 CH₃COO, the Cr atom has moved 2.1 Å from its site, and is already partly removed. By a learned potential, the surface with 2 CH₃COO on its Cr atom and 2 H on its O atoms is metastable by about 0.7 eV. Its own record lists a doubt.", "r²SCAN+rVV10": -2.5, "HSE06-D3(BJ)": -2.4, "rev-vdW-DF2": -2.06, "RPBE": -1.26, "ωB97M-V": -2.63}, {"member": "bare Cu₂O(111)", "note": "[surface] + CH₃COOH → [Cu with 1 CH₃COO, 1 H]. In r²SCAN+rVV10 another spin of the surface lies within 0.3 eV, which the other methods didn't calculate and may prefer. With 1 CH₃COO, 1 of the surface's own O has changed site. That state's energy includes this, on which the methods can differ much. In the surface with 1 CH₃COO on its Cu atom and 1 H on its O atoms, the gap has all but closed in r²SCAN+rVV10, and the methods can differ much over that. By DFT, the surface with 1 CH₃COO on its Cu atom and 1 H on its O atoms is metastable by about 0.2 eV. Its own record lists a doubt.", "r²SCAN+rVV10": -1.46, "HSE06-D3(BJ)": -0.49, "rev-vdW-DF2": -1.18, "RPBE": -0.79}, {"member": "bare MgO(100)", "note": "[Mg with 1 CH₃COO, 1 H] + CH₃COOH → [Mg with 2 CH₃COO, 2 H]. By a learned potential, the surface with 2 CH₃COO on its Mg atom and 2 H on its O atoms is metastable by about 0.9 eV.", "r²SCAN+rVV10": -0.97, "HSE06-D3(BJ)": -0.91, "rev-vdW-DF2": -0.76, "RPBE": -0.08, "ωB97M-V": -0.91}, {"member": "bare NiO(100)", "note": "[Ni with 1 CH₃COO, 1 H] + CH₃COOH → [Ni with 2 CH₃COO, 2 H]. With 2 CH₃COO, a form with a ligand on a neighbouring atom may lie lower. HSE06-D3(BJ) is less sure here. Its own record lists a doubt.", "r²SCAN+rVV10": -0.97, "HSE06-D3(BJ)": -0.83, "rev-vdW-DF2": -0.72, "RPBE": 0.21, "ωB97M-V": -0.8}, {"member": "bare amorphous Al₂O₃", "note": "[Al with 2 CH₃COO, 2 H] + CH₃COOH → [Al with 3 CH₃COO, 3 H]. With 2 CH₃COO, 1 proton lies under the surface, and no way there was calculated. So that state's energy isn't that of binding on top. With 2 CH₃COO, 1 of the surface's own O has changed site. That state's energy includes this, on which the methods can differ much. With 3 CH₃COO, 1 proton lies under the surface, and no way there was calculated. So that state's energy isn't that of binding on top. With 3 CH₃COO, 1 of the surface's own O has changed site. That state's energy includes this, on which the methods can differ much. Its own record lists a doubt.", "r²SCAN+rVV10": -1.6, "HSE06-D3(BJ)": -1.49, "rev-vdW-DF2": -1.27, "RPBE": -0.4, "ωB97M-V": -1.57}, {"member": "bare amorphous HfO₂", "note": "[Hf with 3 CH₃COO, 3 H] + CH₃COOH → [Hf with 4 CH₃COO, 4 H]. With 3 CH₃COO, 1 of the surface's own O has changed site. That state's energy includes this, on which the methods can differ much. With 4 CH₃COO, 1 of the surface's own O has changed site. That state's energy includes this, on which the methods can differ much. With 4 CH₃COO, a ligand is mainly bonded to a neighbouring Hf atom. By a learned potential, the surface with 4 CH₃COO on its Hf atom and 4 H on its O atoms is metastable by about 0.6 eV. Its own record lists a doubt.", "r²SCAN+rVV10": -1.02, "HSE06-D3(BJ)": -0.92, "ωB97M-V": -1.06}, {"member": "bare anatase TiO₂(101)", "note": "[Ti with 3 CH₃COO, 3 H] + CH₃COOH → [Ti with 4 CH₃COO, 4 H]. With 3 CH₃COO, 1 of the surface's own O has changed site. That state's energy includes this, on which the methods can differ much. With 4 CH₃COO, the Ti atom has moved 3.1 Å from its site, and is already partly removed. By a learned potential, the surface with 3 CH₃COO on its Ti atom and 3 H on its O atoms is metastable by about 0.5 eV. Its own record lists a doubt.", "r²SCAN+rVV10": -1.1, "HSE06-D3(BJ)": -1.13, "rev-vdW-DF2": -1.02, "RPBE": -0.57, "ωB97M-V": -1.28}, {"member": "bare bixbyite In₂O₃(111)", "note": "[In with 2 CH₃COO, 2 H] + CH₃COOH → [In with 3 CH₃COO, 3 H]. With 2 CH₃COO, 1 of the surface's own O has changed site. That state's energy includes this, on which the methods can differ much. With 3 CH₃COO, 2 of the surface's own O have changed site. That state's energy includes this, on which the methods can differ much. By a learned potential, the surface with 3 CH₃COO on its In atom and 3 H on its O atoms is metastable by about 1.0 eV.", "HSE06-D3(BJ)": -1.17, "rev-vdW-DF2": -0.94, "RPBE": 0.06, "ωB97M-V": -1.37}, {"member": "bare bixbyite Sc₂O₃(111)", "note": "[Sc with 2 CH₃COO, 2 H] + CH₃COOH → [Sc with 3 CH₃COO, 3 H]. With 2 CH₃COO, 1 of the surface's own O has changed site. That state's energy includes this, on which the methods can differ much. With 3 CH₃COO, 2 of the surface's own O have changed site. That state's energy includes this, on which the methods can differ much. By a learned potential, the surface with 3 CH₃COO on its Sc atom and 3 H on its O atoms is metastable by about 0.8 eV.", "r²SCAN+rVV10": -1.97, "HSE06-D3(BJ)": -1.79, "rev-vdW-DF2": -1.65, "RPBE": -0.47, "ωB97M-V": -2.03}, {"member": "bare bixbyite Y₂O₃(111)", "note": "No reliable value was found."}, {"member": "bare hexagonal La₂O₃(0001)", "note": "[La with 2 CH₃COO, 2 H] + CH₃COOH → [La with 3 CH₃COO, 3 H].", "r²SCAN+rVV10": -2.27, "HSE06-D3(BJ)": -2.31, "rev-vdW-DF2": -2.01, "RPBE": -1.2, "ωB97M-V": -2.37}, {"member": "bare monoclinic HfO₂(-111)", "note": "[Hf with 3 CH₃COO, 3 H] + CH₃COOH → [Hf with 4 CH₃COO, 4 H]. With 3 CH₃COO, 1 of the surface's own O has changed site. That state's energy includes this, on which the methods can differ much. With 3 CH₃COO, a ligand is mainly bonded to a neighbouring Hf atom. With 4 CH₃COO, 1 of the surface's own O has changed site. That state's energy includes this, on which the methods can differ much. By a learned potential, the surface with 4 CH₃COO on its Hf atom and 4 H on its O atoms is metastable by about 1.1 eV.", "r²SCAN+rVV10": -0.91, "HSE06-D3(BJ)": -0.77, "rev-vdW-DF2": -0.58, "ωB97M-V": -0.97}, {"member": "bare monoclinic ZrO₂(-111)", "note": "[Zr with 3 CH₃COO, 3 H] + CH₃COOH → [Zr with 4 CH₃COO, 4 H]. With 3 CH₃COO, 1 of the surface's own O has changed site. That state's energy includes this, on which the methods can differ much. With 3 CH₃COO, a ligand is mainly bonded to a neighbouring Zr atom. With 4 CH₃COO, 1 of the surface's own O has changed site. That state's energy includes this, on which the methods can differ much. By a learned potential, the surface with 4 CH₃COO on its Zr atom and 4 H on its O atoms is metastable by about 1.0 eV.", "r²SCAN+rVV10": -0.95, "HSE06-D3(BJ)": -0.87, "rev-vdW-DF2": -0.67, "RPBE": 0.44, "ωB97M-V": -1.06}, {"member": "bare rutile SnO₂(110)", "note": "[Sn with 3 CH₃COO, 3 H] + CH₃COOH → [Sn with 4 CH₃COO, 4 H]. With 3 CH₃COO, 1 proton lies under the surface, and no way there was calculated. So that state's energy isn't that of binding on top. With 3 CH₃COO, 1 of the surface's own O has changed site. That state's energy includes this, on which the methods can differ much. With 4 CH₃COO, the Sn atom has moved 5.0 Å from its site, and is already partly removed. By a learned potential, the surface with 4 CH₃COO on its Sn atom and 4 H on its O atoms is metastable by about 2.8 eV. Its own record lists a doubt.", "r²SCAN+rVV10": -0.22, "HSE06-D3(BJ)": -0.19, "rev-vdW-DF2": 0.08, "ωB97M-V": -0.23}, {"member": "bare rutile TiO₂(110)", "note": "[Ti with 3 CH₃COO, 3 H] + CH₃COOH → [Ti with 4 CH₃COO, 4 H]. With 3 CH₃COO, the Ti atom has moved 2.2 Å from its site, and is already partly removed. With 4 CH₃COO, 1 of the surface's own O has changed site. That state's energy includes this, on which the methods can differ much. With 4 CH₃COO, the Ti atom has moved 5.0 Å from its site, and is already partly removed. By a learned potential, the surface with 4 CH₃COO on its Ti atom and 4 H on its O atoms is metastable by about 0.5 eV. Its own record lists a doubt.", "r²SCAN+rVV10": -1.15, "HSE06-D3(BJ)": -1.04, "rev-vdW-DF2": -0.95, "RPBE": 0.37, "ωB97M-V": -1.29}, {"member": "bare wurtzite ZnO(10-10)", "note": "[Zn with 1 CH₃COO, 1 H] + CH₃COOH → [Zn with 2 CH₃COO, 2 H]. With 2 CH₃COO, 1 of the surface's own O has changed site. That state's energy includes this, on which the methods can differ much. By a learned potential, the surface with 2 CH₃COO on its Zn atom and 2 H on its O atoms is metastable by about 0.5 eV.", "r²SCAN+rVV10": -1.96, "HSE06-D3(BJ)": -1.84, "rev-vdW-DF2": -1.7, "RPBE": -0.77, "ωB97M-V": -2.06}, {"member": "bare α-Al₂O₃(0001)", "note": "[Al with 2 CH₃COO, 2 H] + CH₃COOH → [Al with 3 CH₃COO, 3 H]. With 2 CH₃COO, 1 of the surface's own O has changed site. That state's energy includes this, on which the methods can differ much. With 2 CH₃COO, the Al atom has moved 2.8 Å from its site. With 3 CH₃COO, the Al atom has moved 5.6 Å from its site. Its own record lists a doubt.", "r²SCAN+rVV10": -2.79, "HSE06-D3(BJ)": -2.67, "rev-vdW-DF2": -2.52, "RPBE": -1.99, "ωB97M-V": -2.75}, {"member": "bare β-Ga₂O₃(010)", "note": "[Ga with 2 CH₃COO, 2 H] + CH₃COOH → [Ga with 3 CH₃COO, 3 H]. With 2 CH₃COO, 1 of the surface's own O has changed site. That state's energy includes this, on which the methods can differ much. With 3 CH₃COO, 1 of the surface's own O has changed site. That state's energy includes this, on which the methods can differ much. With 3 CH₃COO, the Ga atom has moved 3.8 Å from its site, and is already partly removed. By a learned potential, the surface with 2 CH₃COO on its Ga atom and 2 H on its O atoms is metastable by about 0.3 eV. The whole face can rebuild to a lower form.", "r²SCAN+rVV10": -2.04, "HSE06-D3(BJ)": -1.91, "rev-vdW-DF2": -1.77, "RPBE": -1.21, "ωB97M-V": -1.94}]}, {"quantity": "the energy for the atom to leave with its ligands, in eV", "methods_and_checks": ["A model of a step in thermal atomic layer etching. Materials and reagents are varied systematically, so this pair needn't be a known or workable etch. Each value is the energy of its equation's right side less the left, so a large positive one is a very unfavourable step. What isn't in square brackets is a gas. Each gas is the one written molecule, though some would condense or form dimers, as those of Al and Ga do strongly. Plane-wave PAW DFT, with no zero-point terms. Learned potentials proposed the structures, r²SCAN+rVV10 converged them, and any other method is a single point on those. RPBE has no dispersion term, so can put a state that dispersion binds, as it does a large adsorbed molecule, far too high. This sort missed our check against whether acetylacetone etches oxide powders continuously, a little or not at all, which tests only an order. Over 9 cases, the energy of an atom's whole removal from one flat face in r²SCAN+rVV10 put 7 of 20 like pairs (35%) in the measured order, where the mark was 75% and chance gives 50%. So these energies alone don't tell which oxides an acid etches. No other acid was tested. Split afterwards, 4 of 6 pairs of one valence were right, but only 3 of the other 14. The likely reason is that these energies lack the entropy of the gas that is used up, and so favour a metal that takes more ligands. With two or more ligands on the atom, one search alone can miss a far lower form. "], "members": [{"member": "amorphous SiO₂ with 1.4 free OH per nm²", "note": "[Si with 4 CH₃COO, 4 H] → [vacancy, 4 H] + Si(CH₃COO)₄. With 4 CH₃COO, the Si atom has moved 6.2 Å from its site, and is already partly removed. Around the vacancy, 1 proton lies under the surface, and no way there was calculated. So that state's energy isn't that of binding on top. Around the vacancy, 1 of the surface's own O has changed site. That state's energy includes this, on which the methods can differ much. By a learned potential, the surface with 4 CH₃COO on its Si atom and 4 H on its O atoms is metastable by about 1.1 eV. The reacting Si is in a strained three-membered ring, so it's probably more reactive than most of a silica surface. The whole face can rebuild to a lower form. Its own record lists a doubt.", "r²SCAN+rVV10": 1.94, "HSE06-D3(BJ)": 1.97, "rev-vdW-DF2": 1.81, "RPBE": 0.13, "ωB97M-V": 1.9}, {"member": "bare CoO(100)", "note": "[Co with 2 CH₃COO, 2 H] → [vacancy, 2 H] + Co(CH₃COO)₂. With 2 CH₃COO, a form with a ligand on a neighbouring atom may lie lower. In r²SCAN+rVV10 another spin of Co(CH₃COO)₂ lies within 0.3 eV, which the other methods didn't calculate and may prefer. HSE06-D3(BJ) and rev-vdW-DF2 are less sure here. Its own record lists a doubt.", "r²SCAN+rVV10": 3.41, "HSE06-D3(BJ)": 3.05, "rev-vdW-DF2": 3.01, "RPBE": 1.04}, {"member": "bare Cr₂O₃(01-12)", "note": "[Cr with 3 CH₃COO, 3 H] → [vacancy, 3 H] + Cr(CH₃COO)₃. With 3 CH₃COO, the Cr atom has moved 2.1 Å from its site, and is already partly removed. By a learned potential, the surface with 3 CH₃COO on its Cr atom and 3 H on its O atoms is metastable by about 0.6 eV. Its own record lists a doubt.", "r²SCAN+rVV10": 6.09, "HSE06-D3(BJ)": 5.99, "rev-vdW-DF2": 5.15, "RPBE": 2.65, "ωB97M-V": 6.45}, {"member": "bare Cu₂O(111)", "note": "[Cu with 1 CH₃COO, 1 H] → [vacancy, 1 H] + Cu(CH₃COO). In r²SCAN+rVV10 another spin of the surface lies within 0.3 eV, which the other methods didn't calculate and may prefer. With 1 CH₃COO, 1 of the surface's own O has changed site. That state's energy includes this, on which the methods can differ much. In the surface with 1 CH₃COO on its Cu atom and 1 H on its O atoms, the gap has all but closed in r²SCAN+rVV10, and the methods can differ much over that. Around the vacancy, 1 of the surface's own O has changed site. That state's energy includes this, on which the methods can differ much. In the surface without its Cu atom and with 1 H in its place, the gap has all but closed in r²SCAN+rVV10, and the methods can differ much over that. By DFT, the surface with 1 CH₃COO on its Cu atom and 1 H on its O atoms is metastable by about 0.2 eV. In r²SCAN+rVV10 the vacancy can heal by 0.2 eV. RPBE and rev-vdW-DF2 are less sure here. Its own record lists a doubt.", "r²SCAN+rVV10": 3.87, "HSE06-D3(BJ)": 3.57, "rev-vdW-DF2": 3.28, "RPBE": 2.37}, {"member": "bare MgO(100)", "note": "[Mg with 2 CH₃COO, 2 H] → [vacancy, 2 H] + Mg(CH₃COO)₂. By a learned potential, the surface with 2 CH₃COO on its Mg atom and 2 H on its O atoms is metastable by about 0.9 eV.", "r²SCAN+rVV10": 3.14, "HSE06-D3(BJ)": 3.43, "rev-vdW-DF2": 2.66, "RPBE": 1.29, "ωB97M-V": 3.09}, {"member": "bare NiO(100)", "note": "[Ni with 2 CH₃COO, 2 H] → [vacancy, 2 H] + Ni(CH₃COO)₂. With 2 CH₃COO, a form with a ligand on a neighbouring atom may lie lower. In r²SCAN+rVV10 another spin of Ni(CH₃COO)₂ lies within 0.3 eV, which the other methods didn't calculate and may prefer. The Ni ion's spin changes, on which methods differ much. HSE06-D3(BJ) is less sure here. Its own record lists a doubt.", "r²SCAN+rVV10": 3.27, "HSE06-D3(BJ)": 3.28, "rev-vdW-DF2": 2.09, "ωB97M-V": 3.26}, {"member": "bare amorphous Al₂O₃", "note": "[Al with 3 CH₃COO, 3 H] → [vacancy, 3 H] + Al(CH₃COO)₃. With 3 CH₃COO, 1 proton lies under the surface, and no way there was calculated. So that state's energy isn't that of binding on top. With 3 CH₃COO, 1 of the surface's own O has changed site. That state's energy includes this, on which the methods can differ much. Around the vacancy, 1 of the surface's own O has changed site. That state's energy includes this, on which the methods can differ much. Its own record lists a doubt.", "r²SCAN+rVV10": 4.52, "HSE06-D3(BJ)": 4.48, "rev-vdW-DF2": 4.06, "RPBE": 2.29, "ωB97M-V": 4.63}, {"member": "bare amorphous HfO₂", "note": "[Hf with 4 CH₃COO, 4 H] → [vacancy, 4 H] + Hf(CH₃COO)₄. With 4 CH₃COO, 1 of the surface's own O has changed site. That state's energy includes this, on which the methods can differ much. With 4 CH₃COO, a ligand is mainly bonded to a neighbouring Hf atom. By a learned potential, the surface with 4 CH₃COO on its Hf atom and 4 H on its O atoms is metastable by about 0.6 eV. Its own record lists a doubt.", "r²SCAN+rVV10": 3.63, "HSE06-D3(BJ)": 3.66, "rev-vdW-DF2": 2.76, "ωB97M-V": 3.93}, {"member": "bare anatase TiO₂(101)", "note": "[Ti with 4 CH₃COO, 4 H] → [vacancy, 4 H] + Ti(CH₃COO)₄. With 4 CH₃COO, the Ti atom has moved 3.1 Å from its site, and is already partly removed. Around the vacancy, 1 proton lies under the surface, and no way there was calculated. So that state's energy isn't that of binding on top. By a learned potential, the surface with 4 CH₃COO on its Ti atom and 4 H on its O atoms is metastable by about 0.3 eV. Its own record lists a doubt.", "r²SCAN+rVV10": 3.65, "HSE06-D3(BJ)": 4.05, "rev-vdW-DF2": 3.06, "RPBE": 0.5, "ωB97M-V": 3.95}, {"member": "bare bixbyite In₂O₃(111)", "note": "[In with 3 CH₃COO, 3 H] → [vacancy, 3 H] + In(CH₃COO)₃. With 3 CH₃COO, 2 of the surface's own O have changed site. That state's energy includes this, on which the methods can differ much. By a learned potential, the surface with 3 CH₃COO on its In atom and 3 H on its O atoms is metastable by about 1.0 eV.", "r²SCAN+rVV10": 4.4, "HSE06-D3(BJ)": 4.16, "rev-vdW-DF2": 3.32, "ωB97M-V": 4.66}, {"member": "bare bixbyite Sc₂O₃(111)", "note": "[Sc with 3 CH₃COO, 3 H] → [vacancy, 3 H] + Sc(CH₃COO)₃. With 3 CH₃COO, 2 of the surface's own O have changed site. That state's energy includes this, on which the methods can differ much. By a learned potential, the surface with 3 CH₃COO on its Sc atom and 3 H on its O atoms is metastable by about 0.8 eV.", "r²SCAN+rVV10": 5.72, "HSE06-D3(BJ)": 5.83, "rev-vdW-DF2": 4.99, "RPBE": 2.24, "ωB97M-V": 6.07}, {"member": "bare bixbyite Y₂O₃(111)", "note": "[Y with 3 CH₃COO, 3 H] → [vacancy, 3 H] + Y(CH₃COO)₃. With 3 CH₃COO, 2 of the surface's own O have changed site. That state's energy includes this, on which the methods can differ much. By a learned potential, the surface with 3 CH₃COO on its Y atom and 3 H on its O atoms is metastable by about 0.2 eV.", "r²SCAN+rVV10": 7.03, "HSE06-D3(BJ)": 6.99, "rev-vdW-DF2": 6.3, "RPBE": 3.65, "ωB97M-V": 7.39}, {"member": "bare hexagonal La₂O₃(0001)", "note": "[La with 3 CH₃COO, 3 H] → [vacancy, 3 H] + La(CH₃COO)₃.", "r²SCAN+rVV10": 4.96, "HSE06-D3(BJ)": 5.17, "rev-vdW-DF2": 4.2, "RPBE": 1.13, "ωB97M-V": 5.2}, {"member": "bare monoclinic HfO₂(-111)", "note": "[Hf with 4 CH₃COO, 4 H] → [vacancy, 4 H] + Hf(CH₃COO)₄. With 4 CH₃COO, 1 of the surface's own O has changed site. That state's energy includes this, on which the methods can differ much. By a learned potential, the surface with 4 CH₃COO on its Hf atom and 4 H on its O atoms is metastable by about 1.1 eV.", "r²SCAN+rVV10": 5.87, "HSE06-D3(BJ)": 5.91, "rev-vdW-DF2": 4.82, "ωB97M-V": 6.32}, {"member": "bare monoclinic ZrO₂(-111)", "note": "[Zr with 4 CH₃COO, 4 H] → [vacancy, 4 H] + Zr(CH₃COO)₄. With 4 CH₃COO, 1 of the surface's own O has changed site. That state's energy includes this, on which the methods can differ much. By a learned potential, the surface with 4 CH₃COO on its Zr atom and 4 H on its O atoms is metastable by about 1.0 eV.", "r²SCAN+rVV10": 5.69, "HSE06-D3(BJ)": 5.94, "rev-vdW-DF2": 4.8, "RPBE": 0.85, "ωB97M-V": 6.24}, {"member": "bare rutile SnO₂(110)", "note": "[Sn with 4 CH₃COO, 4 H] → [vacancy, 4 H] + Sn(CH₃COO)₄. With 4 CH₃COO, the Sn atom has moved 5.0 Å from its site, and is already partly removed. By a learned potential, the surface with 4 CH₃COO on its Sn atom and 4 H on its O atoms is metastable by about 2.8 eV. Its own record lists a doubt.", "r²SCAN+rVV10": 3.77, "HSE06-D3(BJ)": 3.85, "rev-vdW-DF2": 2.86, "RPBE": 0.26, "ωB97M-V": 4.06}, {"member": "bare rutile TiO₂(110)", "note": "[Ti with 4 CH₃COO, 4 H] → [vacancy, 4 H] + Ti(CH₃COO)₄. With 4 CH₃COO, 1 of the surface's own O has changed site. That state's energy includes this, on which the methods can differ much. With 4 CH₃COO, the Ti atom has moved 5.0 Å from its site, and is already partly removed. By a learned potential, the surface with 4 CH₃COO on its Ti atom and 4 H on its O atoms is metastable by about 0.5 eV. Its own record lists a doubt.", "r²SCAN+rVV10": 3.59, "HSE06-D3(BJ)": 3.96, "rev-vdW-DF2": 3.11, "RPBE": -0.06, "ωB97M-V": 3.9}, {"member": "bare wurtzite ZnO(10-10)", "note": "[Zn with 2 CH₃COO, 2 H] → [vacancy, 2 H] + Zn(CH₃COO)₂. With 2 CH₃COO, 1 of the surface's own O has changed site. That state's energy includes this, on which the methods can differ much. By a learned potential, the surface with 2 CH₃COO on its Zn atom and 2 H on its O atoms is metastable by about 0.5 eV.", "r²SCAN+rVV10": 3.98, "HSE06-D3(BJ)": 3.9, "rev-vdW-DF2": 3.38, "RPBE": 1.68, "ωB97M-V": 4.05}, {"member": "bare α-Al₂O₃(0001)", "note": "[Al with 3 CH₃COO, 3 H] → [vacancy, 3 H] + Al(CH₃COO)₃. With 3 CH₃COO, the Al atom has moved 5.6 Å from its site. Its own record lists a doubt.", "r²SCAN+rVV10": 6.44, "HSE06-D3(BJ)": 6.55, "rev-vdW-DF2": 5.91, "RPBE": 4.2, "ωB97M-V": 6.48}, {"member": "bare β-Ga₂O₃(010)", "note": "[Ga with 3 CH₃COO, 3 H] → [vacancy, 3 H] + Ga(CH₃COO)₃. With 3 CH₃COO, 1 of the surface's own O has changed site. That state's energy includes this, on which the methods can differ much. With 3 CH₃COO, the Ga atom has moved 3.8 Å from its site, and is already partly removed. Around the vacancy, 1 of the surface's own O has changed site. That state's energy includes this, on which the methods can differ much. By a learned potential, the surface with 3 CH₃COO on its Ga atom and 3 H on its O atoms is metastable by about 0.2 eV. The whole face can rebuild to a lower form.", "r²SCAN+rVV10": 5.17, "HSE06-D3(BJ)": 5.09, "rev-vdW-DF2": 4.3, "RPBE": 2.07, "ωB97M-V": 5.21}]}, {"quantity": "the energy of the whole removal from this site, in eV", "methods_and_checks": ["A model of a step in thermal atomic layer etching. Materials and reagents are varied systematically, so this pair needn't be a known or workable etch. Each value is the energy of its equation's right side less the left, so a large positive one is a very unfavourable step. What isn't in square brackets is a gas. Each gas is the one written molecule, though some would condense or form dimers, as those of Al and Ga do strongly. Plane-wave PAW DFT, with no zero-point terms. Learned potentials proposed the structures, r²SCAN+rVV10 converged them, and any other method is a single point on those. RPBE has no dispersion term, so can put a state that dispersion binds, as it does a large adsorbed molecule, far too high. This sort missed our check against whether acetylacetone etches oxide powders continuously, a little or not at all, which tests only an order. Over 9 cases, the energy of an atom's whole removal from one flat face in r²SCAN+rVV10 put 7 of 20 like pairs (35%) in the measured order, where the mark was 75% and chance gives 50%. So these energies alone don't tell which oxides an acid etches. No other acid was tested. Split afterwards, 4 of 6 pairs of one valence were right, but only 3 of the other 14. The likely reason is that these energies lack the entropy of the gas that is used up, and so favour a metal that takes more ligands. With two or more ligands on the atom, one search alone can miss a far lower form. "], "members": [{"member": "amorphous SiO₂ with 1.4 free OH per nm²", "note": "[surface] + 4 CH₃COOH → [vacancy, 4 H] + Si(CH₃COO)₄. Around the vacancy, 1 proton lies under the surface, and no way there was calculated. So that state's energy isn't that of binding on top. Around the vacancy, 1 of the surface's own O has changed site. That state's energy includes this, on which the methods can differ much. By a learned potential, the surface without its Si atom and with 4 H in its place is metastable by about 1.1 eV. The reacting Si is in a strained three-membered ring, so it's probably more reactive than most of a silica surface. The whole face can rebuild to a lower form. Its own record lists a doubt.", "r²SCAN+rVV10": -2.19, "HSE06-D3(BJ)": -1.98, "rev-vdW-DF2": -1.82, "RPBE": -0.92, "ωB97M-V": -2.11}, {"member": "bare CoO(100)", "note": "[surface] + 2 CH₃COOH → [vacancy, 2 H] + Co(CH₃COO)₂. In r²SCAN+rVV10 another spin of Co(CH₃COO)₂ lies within 0.3 eV, which the other methods didn't calculate and may prefer. HSE06-D3(BJ) and rev-vdW-DF2 are less sure here. Its own record lists a doubt.", "r²SCAN+rVV10": 0.35, "HSE06-D3(BJ)": 0.6, "rev-vdW-DF2": -0.13, "RPBE": -0.06}, {"member": "bare Cr₂O₃(01-12)", "note": "[surface] + 3 CH₃COOH → [vacancy, 3 H] + Cr(CH₃COO)₃. Its own record lists a doubt.", "r²SCAN+rVV10": -1.41, "HSE06-D3(BJ)": -1.16, "rev-vdW-DF2": -1.04, "RPBE": -0.75, "ωB97M-V": -1.36}, {"member": "bare Cu₂O(111)", "note": "[surface] + CH₃COOH → [vacancy, 1 H] + Cu(CH₃COO). Around the vacancy, 1 of the surface's own O has changed site. That state's energy includes this, on which the methods can differ much. In the surface without its Cu atom and with 1 H in its place, the gap has all but closed in r²SCAN+rVV10, and the methods can differ much over that. In r²SCAN+rVV10 the vacancy can heal by 0.2 eV. RPBE and rev-vdW-DF2 are less sure here. Its own record lists a doubt.", "r²SCAN+rVV10": 2.41, "HSE06-D3(BJ)": 3.08, "rev-vdW-DF2": 2.11, "RPBE": 1.58}, {"member": "bare MgO(100)", "note": "[surface] + 2 CH₃COOH → [vacancy, 2 H] + Mg(CH₃COO)₂.", "RPBE": 0.5}, {"member": "bare NiO(100)", "note": "[surface] + 2 CH₃COOH → [vacancy, 2 H] + Ni(CH₃COO)₂. In r²SCAN+rVV10 another spin of Ni(CH₃COO)₂ lies within 0.3 eV, which the other methods didn't calculate and may prefer. The Ni ion's spin changes, on which methods differ much. HSE06-D3(BJ) is less sure here. Its own record lists a doubt.", "r²SCAN+rVV10": 0.85, "HSE06-D3(BJ)": 1.13, "rev-vdW-DF2": 0.12, "RPBE": 0.29, "ωB97M-V": 1.11}, {"member": "bare amorphous Al₂O₃", "note": "[surface] + 3 CH₃COOH → [vacancy, 3 H] + Al(CH₃COO)₃. Around the vacancy, 1 of the surface's own O has changed site. That state's energy includes this, on which the methods can differ much. Its own record lists a doubt.", "r²SCAN+rVV10": -3.18, "HSE06-D3(BJ)": -2.87, "rev-vdW-DF2": -2.83, "RPBE": -2.24, "ωB97M-V": -3.01}, {"member": "bare amorphous HfO₂", "note": "[surface] + 4 CH₃COOH → [vacancy, 4 H] + Hf(CH₃COO)₄. Its own record lists a doubt.", "r²SCAN+rVV10": -3.72, "HSE06-D3(BJ)": -3.25, "rev-vdW-DF2": -3.19, "RPBE": -2.43, "ωB97M-V": -3.58}, {"member": "bare anatase TiO₂(101)", "note": "[surface] + 4 CH₃COOH → [vacancy, 4 H] + Ti(CH₃COO)₄. Around the vacancy, 1 proton lies under the surface, and no way there was calculated. So that state's energy isn't that of binding on top. Its own record lists a doubt.", "r²SCAN+rVV10": -1.22, "HSE06-D3(BJ)": -0.44, "rev-vdW-DF2": -0.91, "RPBE": 0.07, "ωB97M-V": -0.94}, {"member": "bare bixbyite In₂O₃(111)", "note": "[surface] + 3 CH₃COOH → [vacancy, 3 H] + In(CH₃COO)₃.", "r²SCAN+rVV10": -1.02, "HSE06-D3(BJ)": -0.8, "rev-vdW-DF2": -0.84, "RPBE": -0.74, "ωB97M-V": -0.91}, {"member": "bare bixbyite Sc₂O₃(111)", "note": "[surface] + 3 CH₃COOH → [vacancy, 3 H] + Sc(CH₃COO)₃.", "r²SCAN+rVV10": -0.81, "HSE06-D3(BJ)": -0.52, "rev-vdW-DF2": -0.65, "RPBE": -0.67, "ωB97M-V": -0.71}, {"member": "bare bixbyite Y₂O₃(111)", "note": "[surface] + 3 CH₃COOH → [vacancy, 3 H] + Y(CH₃COO)₃.", "r²SCAN+rVV10": -1.03, "rev-vdW-DF2": -0.9, "RPBE": -1.1, "ωB97M-V": -0.95}, {"member": "bare hexagonal La₂O₃(0001)", "note": "[surface] + 3 CH₃COOH → [vacancy, 3 H] + La(CH₃COO)₃.", "r²SCAN+rVV10": -1.44, "HSE06-D3(BJ)": -1.28, "RPBE": -1.79, "ωB97M-V": -1.44}, {"member": "bare monoclinic HfO₂(-111)", "note": "[surface] + 4 CH₃COOH → [vacancy, 4 H] + Hf(CH₃COO)₄.", "r²SCAN+rVV10": -2.25, "HSE06-D3(BJ)": -1.74, "rev-vdW-DF2": -1.9, "RPBE": -1.33, "ωB97M-V": -2.09}, {"member": "bare monoclinic ZrO₂(-111)", "note": "[surface] + 4 CH₃COOH → [vacancy, 4 H] + Zr(CH₃COO)₄.", "r²SCAN+rVV10": -2.1, "HSE06-D3(BJ)": -1.54, "rev-vdW-DF2": -1.77, "RPBE": -1.24, "ωB97M-V": -1.95}, {"member": "bare rutile SnO₂(110)", "note": "[surface] + 4 CH₃COOH → [vacancy, 4 H] + Sn(CH₃COO)₄. Its own record lists a doubt.", "r²SCAN+rVV10": -2.34, "HSE06-D3(BJ)": -1.72, "rev-vdW-DF2": -1.96, "RPBE": -1.3, "ωB97M-V": -2.13}, {"member": "bare rutile TiO₂(110)", "note": "[surface] + 4 CH₃COOH → [vacancy, 4 H] + Ti(CH₃COO)₄. Its own record lists a doubt.", "r²SCAN+rVV10": -1.55, "HSE06-D3(BJ)": -0.81, "rev-vdW-DF2": -1.14, "RPBE": -0.13, "ωB97M-V": -1.32}, {"member": "bare wurtzite ZnO(10-10)", "note": "[surface] + 2 CH₃COOH → [vacancy, 2 H] + Zn(CH₃COO)₂.", "r²SCAN+rVV10": -0.36, "HSE06-D3(BJ)": -0.27, "rev-vdW-DF2": -0.4, "RPBE": -0.58, "ωB97M-V": -0.43}, {"member": "bare α-Al₂O₃(0001)", "note": "[surface] + 3 CH₃COOH → [vacancy, 3 H] + Al(CH₃COO)₃. Its own record lists a doubt.", "r²SCAN+rVV10": -2.46, "HSE06-D3(BJ)": -2.06, "rev-vdW-DF2": -2.13, "RPBE": -1.68, "ωB97M-V": -2.29}, {"member": "bare β-Ga₂O₃(010)", "note": "[surface] + 3 CH₃COOH → [vacancy, 3 H] + Ga(CH₃COO)₃. Around the vacancy, 1 of the surface's own O has changed site. That state's energy includes this, on which the methods can differ much. The whole face can rebuild to a lower form.", "r²SCAN+rVV10": -3.66, "HSE06-D3(BJ)": -3.4, "rev-vdW-DF2": -3.28, "RPBE": -3.08, "ωB97M-V": -3.51}]}, {"quantity": "the energy of the whole removal from the bulk crystal, in eV", "methods_and_checks": ["A model of a step in thermal atomic layer etching. Materials and reagents are varied systematically, so this pair needn't be a known or workable etch. Each value is the energy of its equation's right side less the left, so a large positive one is a very unfavourable step. What isn't in square brackets is a gas. Each gas is the one written molecule, though some would condense or form dimers, as those of Al and Ga do strongly. Plane-wave PAW DFT, with no zero-point terms. Learned potentials proposed the structures, r²SCAN+rVV10 converged them, and any other method is a single point on those. RPBE has no dispersion term, so can put a state that dispersion binds, as it does a large adsorbed molecule, far too high. This sort missed our check against whether acetylacetone etches oxide powders continuously, a little or not at all, which tests only an order. Over 9 cases, the energy of an atom's whole removal from one flat face in r²SCAN+rVV10 put 7 of 20 like pairs (35%) in the measured order, where the mark was 75% and chance gives 50%. So these energies alone don't tell which oxides an acid etches. No other acid was tested. Split afterwards, 4 of 6 pairs of one valence were right, but only 3 of the other 14. The likely reason is that these energies lack the entropy of the gas that is used up, and so favour a metal that takes more ligands. With two or more ligands on the atom, one search alone can miss a far lower form. "], "members": [{"member": "bare CoO(100)", "note": "[Co's share of the crystal] + 2 CH₃COOH → Co(CH₃COO)₂ + H₂O. In r²SCAN+rVV10 another spin of Co(CH₃COO)₂ lies within 0.3 eV, which the other methods didn't calculate and may prefer. It doesn't depend on the face. Its own record lists a doubt.", "r²SCAN+rVV10": 1.01, "HSE06-D3(BJ)": 0.89, "rev-vdW-DF2": 0.87, "RPBE": 0.13}, {"member": "bare Cr₂O₃(01-12)", "note": "[Cr's share of the crystal] + 3 CH₃COOH → Cr(CH₃COO)₃ + 1.5 H₂O. It doesn't depend on the face. Its own record lists a doubt.", "r²SCAN+rVV10": 0.5, "HSE06-D3(BJ)": 0.59, "rev-vdW-DF2": 0.51, "RPBE": 0.01, "ωB97M-V": 0.59}, {"member": "bare Cu₂O(111)", "note": "[Cu's share of the crystal] + CH₃COOH → Cu(CH₃COO) + 0.5 H₂O. It doesn't depend on the face. Its own record lists a doubt.", "r²SCAN+rVV10": 2.69, "HSE06-D3(BJ)": 2.38, "rev-vdW-DF2": 2.31, "RPBE": 1.74}, {"member": "bare MgO(100)", "note": "[Mg's share of the crystal] + 2 CH₃COOH → Mg(CH₃COO)₂ + H₂O. It doesn't depend on the face.", "r²SCAN+rVV10": 1.0, "HSE06-D3(BJ)": 1.22, "rev-vdW-DF2": 0.81, "RPBE": 0.29, "ωB97M-V": 1.0}, {"member": "bare NiO(100)", "note": "[Ni's share of the crystal] + 2 CH₃COOH → Ni(CH₃COO)₂ + H₂O. In r²SCAN+rVV10 another spin of Ni(CH₃COO)₂ lies within 0.3 eV, which the other methods didn't calculate and may prefer. The Ni ion's spin changes, on which methods differ much. It doesn't depend on the face. Its own record lists a doubt.", "r²SCAN+rVV10": 1.27, "rev-vdW-DF2": 0.45, "RPBE": -0.01, "ωB97M-V": 1.36}, {"member": "bare anatase TiO₂(101)", "note": "[Ti's share of the crystal] + 4 CH₃COOH → Ti(CH₃COO)₄ + 2 H₂O. It doesn't depend on the face. Its own record lists a doubt.", "r²SCAN+rVV10": 0.34, "HSE06-D3(BJ)": 0.92, "rev-vdW-DF2": 0.4, "RPBE": 0.43}, {"member": "bare bixbyite In₂O₃(111)", "note": "[In's share of the crystal] + 3 CH₃COOH → In(CH₃COO)₃ + 1.5 H₂O. It doesn't depend on the face.", "r²SCAN+rVV10": 0.21, "HSE06-D3(BJ)": 0.34, "rev-vdW-DF2": 0.08, "RPBE": -0.43, "ωB97M-V": 0.27}, {"member": "bare bixbyite Sc₂O₃(111)", "note": "[Sc's share of the crystal] + 3 CH₃COOH → Sc(CH₃COO)₃ + 1.5 H₂O. It doesn't depend on the face.", "HSE06-D3(BJ)": 0.81, "rev-vdW-DF2": 0.51, "RPBE": 0.01, "ωB97M-V": 0.62}, {"member": "bare bixbyite Y₂O₃(111)", "note": "[Y's share of the crystal] + 3 CH₃COOH → Y(CH₃COO)₃ + 1.5 H₂O. It doesn't depend on the face.", "r²SCAN+rVV10": 0.38, "HSE06-D3(BJ)": 0.54, "rev-vdW-DF2": 0.34, "RPBE": -0.22, "ωB97M-V": 0.42}, {"member": "bare hexagonal La₂O₃(0001)", "note": "[La's share of the crystal] + 3 CH₃COOH → La(CH₃COO)₃ + 1.5 H₂O. It doesn't depend on the face.", "r²SCAN+rVV10": 0.09, "HSE06-D3(BJ)": 0.29, "rev-vdW-DF2": 0.05, "RPBE": -0.69, "ωB97M-V": 0.13}, {"member": "bare monoclinic HfO₂(-111)", "note": "[Hf's share of the crystal] + 4 CH₃COOH → Hf(CH₃COO)₄ + 2 H₂O. It doesn't depend on the face.", "r²SCAN+rVV10": 0.25, "rev-vdW-DF2": 0.27, "RPBE": -0.01, "ωB97M-V": 0.36}, {"member": "bare monoclinic ZrO₂(-111)", "note": "[Zr's share of the crystal] + 4 CH₃COOH → Zr(CH₃COO)₄ + 2 H₂O. It doesn't depend on the face.", "r²SCAN+rVV10": 0.23, "HSE06-D3(BJ)": 0.67, "rev-vdW-DF2": 0.27, "RPBE": -0.02, "ωB97M-V": 0.37}, {"member": "bare rutile SnO₂(110)", "note": "[Sn's share of the crystal] + 4 CH₃COOH → Sn(CH₃COO)₄ + 2 H₂O. It doesn't depend on the face. Its own record lists a doubt.", "r²SCAN+rVV10": 0.17, "rev-vdW-DF2": 0.07, "RPBE": -0.13, "ωB97M-V": 0.39}, {"member": "bare rutile TiO₂(110)", "note": "[Ti's share of the crystal] + 4 CH₃COOH → Ti(CH₃COO)₄ + 2 H₂O. It doesn't depend on the face. Its own record lists a doubt.", "r²SCAN+rVV10": 0.33, "HSE06-D3(BJ)": 0.9, "rev-vdW-DF2": 0.37, "RPBE": 0.29, "ωB97M-V": 0.58}, {"member": "bare wurtzite ZnO(10-10)", "note": "[Zn's share of the crystal] + 2 CH₃COOH → Zn(CH₃COO)₂ + H₂O. It doesn't depend on the face.", "r²SCAN+rVV10": 0.89, "HSE06-D3(BJ)": 0.89, "rev-vdW-DF2": 0.7, "RPBE": 0.18, "ωB97M-V": 0.83}, {"member": "bare α-Al₂O₃(0001)", "note": "[Al's share of the crystal] + 3 CH₃COOH → Al(CH₃COO)₃ + 1.5 H₂O. It doesn't depend on the face. Its own record lists a doubt.", "r²SCAN+rVV10": 0.47, "HSE06-D3(BJ)": 0.71, "rev-vdW-DF2": 0.43, "RPBE": 0.02}, {"member": "bare β-Ga₂O₃(010)", "note": "[Ga's share of the crystal] + 3 CH₃COOH → Ga(CH₃COO)₃ + 1.5 H₂O. It doesn't depend on the face.", "r²SCAN+rVV10": 0.32, "HSE06-D3(BJ)": 0.47, "rev-vdW-DF2": 0.24, "RPBE": -0.16, "ωB97M-V": 0.42}]}]}